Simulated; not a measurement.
{"title": "On fluorinated α-Al₂O₃(0001), with 15.3 F per nm², one Al atom takes 3 OH in exchange for the surface's halide", "sort": "ligand exchange", "process": "A model of a step in thermal atomic layer etching. Materials and reagents are varied systematically, so this pair needn't be a known or workable etch.", "surface": "fluorinated α-Al₂O₃(0001), with 15.3 F per nm². The reacting atom is one of the top Al atoms, chosen for its bonds to F. It starts with 3 O and 3 F as neighbours, of which no F is terminal.", "notation": "Each energy is that of its equation's right side less the left, so it's negative where energy is released. What isn't in square brackets is a gas.", "series": [{"series": "On fluorides and fluorinated surfaces, a metal atom takes 3 OH in exchange for the surface's halide", "what_changes": "the surface", "here": "fluorinated α-Al₂O₃(0001), with 15.3 F per nm²"}, {"series": "On fluorinated α-Al₂O₃(0001), with 15.3 F per nm², one Al atom takes 3 of an anionic ligand in exchange for the surface's halide", "what_changes": "the ligand", "here": "OH"}, {"series": "On fluorinated α-Al₂O₃(0001), with 15.3 F per nm², one Al atom takes one OH after another", "what_changes": "their number", "here": 3}, {"series": "On fluorides and fluorinated surfaces, a metal atom takes as many OH as its valence", "what_changes": "the surface", "here": "fluorinated α-Al₂O₃(0001), with 15.3 F per nm²"}], "method": {"slab": "The slab was cut from the bulk crystal, with 4 Al–O₃–Al layers, of which the lowest is held. Each outer Al and its three O were replaced by three F. Its back has the same ending, which is held too. For this record DFT relaxed all but the 28 held atoms of the slab's 126 (Al₄₂O₄₂F₄₂), in a periodic cell of 12.58 by 12.58 Å at 120° (1.37 nm²) that is 25 Å high.", "dft": "Plane-wave PAW DFT in our DFT code, with a cutoff of 570 eV (around which the plane waves fade out), the Γ point alone, Gaussian smearing of 0.02 eV and a dipole correction. Each gas is one molecule in a box, at the same cutoff. Structures were converged on r²SCAN+rVV10's own forces, to 0.03 eV/Å unless a doubt says otherwise, by our optimiser, in which a learned potential only chooses the next point. Each energy is then a single point with a search for lower electronic states, magnetic ones included. The values in HSE06-D3(BJ), rev-vdW-DF2, RPBE and ωB97M-V are such single points on r²SCAN+rVV10's structures, and not those methods' own minima or saddles. RPBE has no dispersion term, so can put a state that dispersion binds, as it does a large adsorbed molecule, far too high.", "search": "Each changed surface was searched with the potential PET-MAD-S 1.6, learned from r²SCAN without spin, with D3(BJ) added, in 432 to 480 relaxations from random starts, short hot dynamics, ligands placed anew and hops of anions. Only forms in which every ligand is whole and bonded to the reacting atom, and no other metal atom has moved by over 1.6 Å, were counted. Those counts include a deeper search, from new starts and with more moves of anions, for the surface with 2 OH on its Al atom and 2 F fewer, the surface with 3 OH on its Al atom and 3 F fewer and the surface without its Al atom and 3 F. The vacancy was also searched without the limit on moves, which gained 0.1 eV at most. Molecules' shapes and spins were searched with the learned potential OrbMol-v2. DFT relaxed the lowest one or few of each, and its own lowest is given. A lower form may exist."}, "known_errors": ["This sort missed our check against the temperatures at which chlorosilanes and TiCl₄ begin to etch fluoride powders, which tests only an order. Over 17 cases, the energy of an atom's whole removal from one flat face in r²SCAN+rVV10 put 28 of 38 like pairs (74%) in the measured order, where the mark was 75% and chance gives 50%. Those cases rest on seven slabs, and no other ligand or sort of surface was tested.", "A search with twice the effort and another seed led DFT to a form of one of the changed surfaces over 0.1 eV lower in 11 of 46 repeated cases (by up to 1.33 eV). Those repeats were made without any deeper search. On halides, slabs with 1.5 to 2.1 times the atoms changed 12 cases' energies by 0.076 eV on average (2.1% of their mean size), and by at most 0.22. VASP, on the same structures and where it found the same total moments, changed 26 cases' energies by 0.035 eV on average (1.3% of their mean size), and by at most 0.18. A finer k-mesh changed 24 cases' energies by 0.007 eV on average (0.2% of their mean size), and by at most 0.08.", "With two or more ligands on the atom, one search alone can miss a far lower form. ", "Molecules and crystals passed our check of the changes between like cases, against measured or tabulated enthalpies, which include the vibrations that these energies lack. r²SCAN+rVV10's mean errors, with their shares of the enthalpies' mean size, were 0.17 eV (5%) for 19 sublimations of halides, 0.10 eV (9%) for 13 gaseous dimers and adducts, 0.31 eV (33%) for 9 gas reactions that each exchange two to four F for Cl (half of it from InF₃ alone) and 0.33 eV (35%) for 4 reactions that form gaseous acetylacetonates. In the first two groups its values mostly lie above the enthalpies. On r²SCAN+rVV10's structures the four shares were 4, 8, 50 and 52% in HSE06-D3(BJ); 11, 10, 39 and 46% in rev-vdW-DF2; 43, 42, 41 and 53% in RPBE; 4, 5, 35 and 24% in ωB97M-V.", "Energies are electronic ones, extrapolated to no smearing, with no zero-point, thermal or entropy terms and no spin–orbit coupling. They hold for this slab and coverage, and the slab's size wasn't varied for this case.", "These are differences between minima. No barrier was calculated, nor any decomposition of the ligands, and each gas is the one written molecule, though some would condense or form larger ones."], "doubts": ["Its metal atoms are sixfold, under a closed layer of bridging F, so it's probably far less reactive than a rough fluorinated surface."], "values": [{"quantity": "energy to take up the last ligand from its acid", "definition": "[the surface with 2 OH on its Al atom and 2 F fewer] + H₂O → [the surface with 3 OH on its Al atom and 3 F fewer] + HF", "eV": {"r²SCAN+rVV10": 0.34, "HSE06-D3(BJ)": 0.26, "rev-vdW-DF2": 0.31, "RPBE": 0.46, "ωB97M-V": 0.29}, "agreement": "The 4 methods with dispersion agree on the sign, and span 0.08 eV, or 24% of r²SCAN+rVV10's value. RPBE, without dispersion, has the same sign as r²SCAN+rVV10."}, {"quantity": "energy for the atom to leave with its ligands", "definition": "[the surface with 3 OH on its Al atom and 3 F fewer] → [the surface without its Al atom and 3 F] + Al(OH)₃", "eV": {"r²SCAN+rVV10": 5.35, "HSE06-D3(BJ)": 5.26, "rev-vdW-DF2": 4.55, "RPBE": 2.62, "ωB97M-V": 5.26}, "agreement": "The 4 methods with dispersion agree on the sign, and span 0.80 eV, or 15% of r²SCAN+rVV10's value. RPBE, without dispersion, has the same sign as r²SCAN+rVV10."}, {"quantity": "energy for the atom to leave as its plain halide", "definition": "[the starting surface] → [the surface without its Al atom and 3 F] + AlF₃", "eV": {"r²SCAN+rVV10": 4.86, "HSE06-D3(BJ)": 4.6, "rev-vdW-DF2": 4.01, "RPBE": 2.45, "ωB97M-V": 4.67}, "agreement": "The 4 methods with dispersion agree on the sign, and span 0.85 eV, or 17% of r²SCAN+rVV10's value. RPBE, without dispersion, has the same sign as r²SCAN+rVV10."}, {"quantity": "energy of the whole removal from this site", "definition": "[the starting surface] + 3 H₂O → [the surface without its Al atom and 3 F] + Al(OH)₃ + 3 HF", "eV": {"r²SCAN+rVV10": 6.31, "HSE06-D3(BJ)": 5.98, "rev-vdW-DF2": 5.41, "RPBE": 3.92, "ωB97M-V": 6.07}, "agreement": "The 4 methods with dispersion agree on the sign, and span 0.90 eV, or 14% of r²SCAN+rVV10's value. RPBE, without dispersion, has the same sign as r²SCAN+rVV10."}], "states": {"about": "All of these are r²SCAN+rVV10's, unless a key names another method. An atom's number is its place in the cell, and a bonded neighbour is any atom within about 1.3 times the sum of the covalent radii. A slab's gap and edges are those of the whole thin slab at its k-points, surface states and underside included, so they aren't the material's own. Where a molecule has no bound empty level, its LUMO is a state of its box. The dipole is the whole cell's, and is positive where its positive end is on top. Numbers differ from state to state. Positions are those of the reacting atom, its ligands and their bonded neighbours, or of the atoms around a vacancy, with the vacuum along +z.", "each": [{"state": "the starting surface", "formula": "Al₄₂O₄₂F₄₂", "bonded_neighbours_Å": {"Al104": "F113 1.76, F116 1.76, F120 1.76, O79 1.92, O74 1.92, O73 1.92"}, "bonds_that_tie_it_to_the_surface_Å": {"Al104": [1.76, 1.76, 1.76, 1.92, 1.92, 1.92]}, "bader_charges_e": {"Al104": 2.62}, "gap_eV": {"r²SCAN+rVV10": 7.71, "HSE06-D3(BJ)": 8.7}, "band_edges_from_the_vacuum_eV": {"r²SCAN+rVV10": {"highest_filled": -9.32, "lowest_empty": -1.61}, "HSE06-D3(BJ)": {"highest_filled": -10.19, "lowest_empty": -1.5}}, "dipole_e_Å": -0.04, "positions_Å": "O73 1.11 0.96 10.24; O74 0.28 -1.44 10.24; O79 -1.39 0.48 10.24; Al104 0.00 0.00 11.48; F113 1.52 -0.31 12.31; F116 -1.03 -1.15 12.31; F120 -0.49 1.47 12.31"}, {"state": "the surface with 2 OH on its Al atom and 2 F fewer", "formula": "Al₄₂H₂O₄₄F₄₀", "bonded_neighbours_Å": {"Al104": "F115 1.77, O125 1.78, O127 1.79, O79 1.94, O73 1.95, O74 1.96"}, "bonds_that_tie_it_to_the_surface_Å": {"Al104": [1.77, 1.94, 1.95, 1.96]}, "ligands'_bonds_to_metal_atoms_Å": ["OH: O125–Al92 1.84, O125–Al104 1.78", "OH: O127–Al95 1.85, O127–Al104 1.79"], "rise_from_its_starting_place_Å": 0.05, "bader_charges_e": {"Al104": 2.61, "O125": -1.48, "O127": -1.48, "sum over the ligands": -1.69}, "gap_eV": {"r²SCAN+rVV10": 7.54, "HSE06-D3(BJ)": 8.58}, "dipole_e_Å": 0.22}, {"state": "the surface with 3 OH on its Al atom and 3 F fewer", "formula": "Al₄₂H₃O₄₅F₃₉", "bonded_neighbours_Å": {"Al104": "O126 1.79, O124 1.79, O128 1.79, O79 1.97, O74 1.97, O73 1.97"}, "bonds_that_tie_it_to_the_surface_Å": {"Al104": [1.97, 1.97, 1.97]}, "ligands'_bonds_to_metal_atoms_Å": ["OH: O124–Al92 1.84, O124–Al104 1.79", "OH: O126–Al96 1.84, O126–Al104 1.79", "OH: O128–Al95 1.84, O128–Al104 1.79"], "rise_from_its_starting_place_Å": 0.08, "bader_charges_e": {"Al104": 2.6, "O124": -1.48, "O126": -1.48, "O128": -1.48, "sum over the ligands": -2.55}, "gap_eV": {"r²SCAN+rVV10": 7.43, "HSE06-D3(BJ)": 8.46}, "band_edges_from_the_vacuum_eV": {"r²SCAN+rVV10": {"highest_filled": -8.66, "lowest_empty": -1.23}, "HSE06-D3(BJ)": {"highest_filled": -9.6, "lowest_empty": -1.14}}, "dipole_e_Å": 0.32, "positions_Å": "O73 1.12 0.96 10.25; O74 0.27 -1.45 10.25; O79 -1.39 0.49 10.25; Al92 -1.78 2.09 11.18; Al95 2.70 0.50 11.18; Al96 -0.91 -2.59 11.18; Al104 0.00 0.00 11.55; O124 -0.49 1.51 12.37; H125 0.12 2.09 12.83; O126 -1.06 -1.18 12.37; H127 -1.87 -0.94 12.83; O128 1.56 -0.33 12.37; H129 1.75 -1.15 12.83"}, {"state": "H₂O", "formula": "H₂O", "bonded_neighbours_Å": {"H1": "O2 0.96"}, "bader_charges_e": {"H1": 0.57, "O2": -1.14}}, {"state": "HF", "formula": "HF", "bonded_neighbours_Å": {"H1": "F2 0.92"}, "bader_charges_e": {"H1": 0.72, "F2": -0.72}}, {"state": "the surface without its Al atom and 3 F", "formula": "Al₄₁O₄₂F₃₉", "bonded_neighbours_Å": {"O74": "Al96 1.75, Al70 1.79, Al62 1.88", "O79": "Al92 1.75, Al69 1.79, Al62 1.88", "O73": "Al95 1.75, Al67 1.79, Al62 1.88", "Al96": "O74 1.75, O78 1.82, O83 1.86, F112 1.85, F118 1.86", "Al92": "O79 1.75, O76 1.82, O82 1.86, F106 1.85, F116 1.86", "Al95": "O73 1.75, O81 1.82, O88 1.86, F115 1.85, F111 1.86", "F116": "Al103 1.78, Al92 1.86", "F111": "Al99 1.78, Al95 1.86"}, "gap_eV": {"r²SCAN+rVV10": 6.72, "HSE06-D3(BJ)": 7.78}, "dipole_e_Å": 0.28, "positions_Å": "O73 7.45 11.89 10.23; O74 6.58 9.39 10.23; O79 4.84 11.39 10.23; Al92 4.46 12.93 10.98; Al95 8.96 11.46 10.98; Al96 5.44 8.29 10.98; F111 8.82 12.80 12.26; F116 3.37 12.13 12.26"}, {"state": "Al(OH)₃", "formula": "AlH₃O₃", "other_starts_relaxed_by_dft_lie_higher_by_eV": [0.06], "bonded_neighbours_Å": {"Al1": "O6 1.69, O4 1.69, O2 1.69"}, "bader_charges_e": {"Al1": 2.55, "O2": -1.44, "O4": -1.44, "O6": -1.44}, "homo_lumo_gap_eV": {"r²SCAN+rVV10": 6.64, "HSE06-D3(BJ)": 7.45}, "positions_Å": "Al1 8.72 7.67 8.20; O2 10.29 7.19 8.57; H3 10.50 6.42 9.10; O4 7.41 6.78 8.77; H5 6.50 7.01 8.59; O6 8.45 9.05 7.26; H7 9.16 9.59 6.91"}, {"state": "AlF₃", "formula": "AlF₃", "bonded_neighbours_Å": {"Al1": "F4 1.63, F3 1.63, F2 1.63"}, "bader_charges_e": {"Al1": 2.6, "F4": -0.87}}]}, "run_times": ["r²SCAN+rVV10 relaxation in our DFT code, with the learned potential PET-MAD choosing the steps, 5 runs (122 to 129 atoms): 31 to 216 s each on 16 vCPUs (AMD EPYC, Intel Xeon).", "r²SCAN+rVV10 single point in our DFT code, with a search for lower electronic states, 5 runs (122 to 129 atoms): 44 to 105 s each on 16 vCPUs (AMD EPYC, Intel Xeon).", "search for low forms with the learned potential PET-MAD and D3(BJ), 9 runs (122 to 129 atoms): 910 to 4,270 s each on 16 vCPUs (AMD EPYC, Intel Xeon).", "search for low forms with the learned potential PET-MAD and D3(BJ) (126 atoms): 1,660 s on 32 vCPUs (Intel Xeon).", "rev-vdW-DF2 single point in our DFT code, with a search for lower electronic states, 5 runs (122 to 129 atoms): 33 to 131 s each on 16 vCPUs (AMD EPYC, Intel Xeon).", "RPBE single point in our DFT code, with a search for lower electronic states, 5 runs (122 to 129 atoms): 27 to 56 s each on 16 vCPUs (AMD EPYC, Intel Xeon, Intel Xeon Platinum 8488C).", "HSE06-D3(BJ) single point in our DFT code, with a search for lower electronic states, 3 runs (122 to 126 atoms): 11 to 13 s each on one H200.", "ωB97M-V single point in our DFT code, with a search for lower electronic states, 3 runs (122 to 126 atoms): 25 to 26 s each on one H200.", "HSE06-D3(BJ) single point in our DFT code, with a search for lower electronic states, 2 runs (128 to 129 atoms): 14 s each on one H100.", "ωB97M-V single point in our DFT code, with a search for lower electronic states, 2 runs (128 to 129 atoms): 25 to 33 s each on one H100.", "search for a molecule's low forms with the learned potential OrbMol-v2, 4 runs (2 to 7 atoms): 8 to 21 s each on 8 vCPUs (AMD EPYC).", "r²SCAN+rVV10 relaxation of a molecule in our DFT code, with the learned potential OrbMol-v2 choosing the steps, 5 runs (2 to 7 atoms): 12 to 35 s each on 16 vCPUs (AMD EPYC, Intel Xeon).", "r²SCAN+rVV10 single point of a molecule in our DFT code, with a search for lower electronic states, 5 runs (2 to 7 atoms): 29 to 91 s each on 8 vCPUs (AMD EPYC, Intel Xeon).", "rev-vdW-DF2 single point of a molecule in our DFT code, with a search for lower electronic states, 4 runs (2 to 7 atoms): 18 to 55 s each on 8 vCPUs (AMD EPYC, Intel Xeon).", "RPBE single point of a molecule in our DFT code, with a search for lower electronic states, 4 runs (2 to 7 atoms): 9 to 30 s each on 8 vCPUs (AMD EPYC, Intel Xeon).", "HSE06-D3(BJ) single point of a molecule in our DFT code, with a search for lower electronic states, 4 runs (2 to 7 atoms): 19 to 61 s each on 8 vCPUs (AMD EPYC, Intel Xeon).", "ωB97M-V single point of a molecule in our DFT code, with a search for lower electronic states, 4 runs (2 to 7 atoms): 63 to 158 s each on 8 vCPUs (AMD EPYC, Intel Xeon)."]}